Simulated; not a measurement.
{"formula": "ScTa2Co9", "space_group": "R-3m", "property": "Bader charges", "method": {"name": "r²SCAN, with Bader's analysis of the density", "program": "our DFT code", "known_error": "In our tests on over 100 crystals, our DFT code's and VASP's mean charges of an element differed by 0.01 e in the median, and by about 0.3 e at most, in perchlorates, where our DFT code's match a calculation with all the electrons."}, "notes": ["A Bader charge is not an oxidation state: in a salt it's usually smaller, and in an alloy it also counts how the atoms share the space.", "Our own script averages the atoms' charges, and gives any maximum of the density on a bond between two like atoms of a non-metal or metalloid to those atoms.", "Electrons between the atoms, as in an electride, count as an atom's unless the density has a maximum there.", "The values leave out spin–orbit coupling.", "The remaining notes are on the crystal's structure and ground state.", "r²SCAN puts the magnetic metals Cr, Fe and Co too low in energy beside many of their compounds, so one that has been made can seem unstable, most of all where that element is among its competing phases.", "r²SCAN can give a metal moments that are too large, or that the real one lacks, and can choose the wrong order."], "structure": {"cell": {"a": 4.751, "c": 23.532}, "sites": [["Sc", "3a", 0, 0, 0], ["Ta", "6c", 0, 0, 0.1432], ["Co", "3b", 0, 0, 0.5], ["Co", "6c", 0, 0, 0.3336], ["Co", "18h", 0.1656, 0.8344, 0.2489]], "relaxed_in": "r²SCAN", "starting_structure": "a calculated one from the Alexandria database"}, "values": {"mean_charges_e": {"Sc": 1.61, "Ta": 0.96, "Co": -0.39}, "mean_basin_volumes_Å3": {"Sc": 10.5, "Ta": 14.8, "Co": 12.6}}, "ground_state": {"method": "r²SCAN", "program": "our DFT code", "energy_above_hull_meV_per_atom": 49, "magnetic_order": "ferromagnetic"}, "run_times": {"this_property": ["Our DFT code, r²SCAN single point with Bader charges (12 atoms, 784 k-points, spin-polarised): 2.5 min on 16 vCPUs (Intel Xeon)."]}}